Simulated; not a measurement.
{"formula": "Y2C", "space_group": "P6_3/mmc", "property": "relaxed structure and formation energy", "method": {"name": "r²SCAN", "program": "dft", "known_error": "On alloys and other crystals with few anions or none in our tests, it missed measured formation enthalpies by 0.05 eV per atom and volumes by 1.5% on average. Its competing phases and elements may have used any of our builds. Put on one zero, their energies agreed within 0.13 meV per atom in nine of ten, but about one magnetic run in fifty ended in another state."}, "notes": ["A learned potential took the relaxation's first steps, and DFT finished it. No distortion of lower symmetry was looked for, except any that an order of spins or orbitals brings, so the crystal may be unstable against one.", "The hull is built from a list of measured and predicted phases of these elements, in the same method. Most of those were relaxed by a learned potential and then loosely by DFT, which in a few left the potential's cell as it was.", "In our tests the cohesive energies of 22 transition metals missed by 0.4 eV per atom on average, and a compound carries its elements' errors in proportion.", "The states at the Fermi level are averaged over about 0.1 eV.", "The formation energy is relative to hcp Y (ferromagnetic in r²SCAN, unlike the real metal; the moments lower that metal by about 40 meV per Y atom) and graphite."], "caution": "Some of these results are doubtful; see the notes after them.", "structure": {"cell": {"a": 3.593, "c": 12.533}, "sites": [["Y", "4f", "1/3", "2/3", 0.1072], ["C", "2a", 0, 0, 0]], "relaxed_in": "r²SCAN", "before_relaxation": {"source": "a calculated one from the Alexandria database", "space_group": "P6_3/mmc", "cell": {"a": 3.595, "c": 12.62}, "sites": [["Y", "4f", "1/3", "2/3", 0.1065], ["C", "2a", 0, 0, 0]]}}, "values": {"formation_energy_eV_per_atom": -0.385, "energy_above_hull_meV_per_atom": 34, "cohesive_energy_eV_per_atom": 5.67, "band_gap_eV": 0.0, "states_at_fermi_level_per_eV_per_atom": 0.41, "unenhanced_sommerfeld_coefficient_mJ_per_K2_per_mol_of_atoms": 0.96, "density_g_per_cm3": 4.5, "volume_Å3_per_atom": 23.35, "magnetic_order": "ferromagnetic", "kind_of_order_is_decided_in_this_method": false, "net_moment_μB_per_formula_unit": 0.34, "dimensions_of_bonding": 3, "is_polar": false, "nearest_neighbours_Å": {"Y–C": 2.47}, "neighbours": {"Y": "3 C at 2.47 Å and 10 Y (3 at 3.39, 1 at 3.58 and 6 at 3.59 Å)", "C": "6 Y at 2.47 Å [CY₆ octahedron, angles 87 to 93°]"}, "lowest_mixture_of_other_formulas": [{"formula": "Y3C2", "space_group": "P-3m1", "share_of_atoms": 0.833, "formation_energy_eV_per_atom": -0.424, "structure_is_from": "Alexandria"}, {"formula": "Y", "share_of_atoms": 0.167}], "energy_above_that_mixture_meV_per_atom": -31}, "measured": ["Measured on Y2C (R-3m): band gap 0 eV (metallic, no gap).", "Measured on Y2C (R-3m): volume 22.71 Å³/atom (diffraction)."], "notes_on_the_results": {"notes": ["A rougher run with slight opposed spins ended close enough in energy to parallel spins that those may not be the lowest, so the kind of order isn't decided.", "In a separate calculation of its elastic constants at 0 K, a strain lowered the structure's energy, so it came out mechanically unstable. These values are for it undistorted.", "Through its 3 C, Y shares edges with 3 Y, and corners with 9 Y (Y–C–Y 93 to 180°).", "The crystal lies 34 meV per atom above another structure of this formula, a measured one (COD 1531888) in space group R-3m. That structure has a formation energy of −0.418 eV per atom and 23.2 Å³ per atom, and is listed with 3 atoms in its primitive cell. On its own mesh of k-points, that structure's gap is zero in r²SCAN.", "DFT often gives a metal weak moments that the real one lacks, so this one's may not be real."]}, "run_times": {"relaxation_and_ground_state": ["The learned potential PET-MAD, first guess at the structure, which DFT may not use (6 atoms): 9 s on 4 vCPUs (Intel Xeon).", "r²SCAN single point, 10 runs (6 atoms): from 8 s (484 k-points, light settings) to 33 s (484 k-points, spin-polarised, light settings) on 4 vCPUs, summing to 3.0 min.", "r²SCAN single point, 2 runs (12 atoms, 288 k-points, spin-polarised, light settings): 9 to 13 s each on 16 vCPUs (AMD EPYC).", "r²SCAN relaxation (6 atoms, 363 k-points, spin-polarised, 5 steps): 7 s on 16 vCPUs (AMD EPYC).", "r²SCAN relaxation (6 atoms, 363 k-points, 4 steps): 10 s on 4 vCPUs (AMD EPYC).", "r²SCAN single point with band energies (6 atoms, 784 k-points, bands at 148 k-points, spin-polarised): 13 s on 16 vCPUs (AMD EPYC).", "Together these used 24 vCPU-minutes."]}}